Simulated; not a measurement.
{"formula": "Li2PuCl8", "space_group": "C2/m", "property": "magnetic ordering temperature, exchange couplings and magnons", "method": {"name": "r²SCAN+rVV10 fit to collinear orders' energies, with a classical Monte Carlo", "program": "The DFT code and UppASD 6.0.2", "known_error": "Our tests had too few crystals with such spins to give its error."}, "notes": ["These values belong to the calculated collinear order, which may well not be the real one, and another order would have others.", "The couplings are from the energies of collinear orders, with the relaxed crystal held. 10 runs were made, in cells of up to 22 atoms. The k-meshes have 18 to 24 points.", "The Curie–Weiss temperature is much rougher than an ordering temperature, and can have the wrong sign where couplings compete.", "With the same couplings, quantum spins S would have mean-field and Curie–Weiss temperatures (S + 1)/S times as large as these classical ones.", "The remaining notes are on the crystal's structure and ground state.", "A partly filled 5f shell has several states in r²SCAN, and a calculation can end in one that is up to 0.1 eV per atom above the lowest, with another gap and another ranking of the magnetic orders.", "r²SCAN puts the filled 5f levels of plutonium too high and the empty ones too low, so the real gap may be much wider than r²SCAN's, as it was by 1.5 to 2 eV in our tests of three dioxides.", "r²SCAN+rVV10 can choose the wrong magnetic order, or give one to a crystal that really has none."], "caution": "Some of these results are doubtful; see the notes after them.", "values": {"curie_temperature_K": null}, "structure": {"cell": {"a": 10.314, "b": 9.919, "c": 6.589, "beta": 113.51}, "sites": [["Li", "4i", 0.1915, 0, 0.6637], ["Pu", "2a", 0, 0, 0], ["Cl", "4i", 0.2417, 0, 0.349], ["Cl", "4i", 0.4548, 0, 0.8331], ["Cl", "8j", 0.0942, 0.1734, 0.7975]], "relaxed_in": "r²SCAN+rVV10", "starting_structure": "a calculated one from the Alexandria database"}, "ground_state": {"method": "r²SCAN+rVV10", "program": "dft", "energy_above_hull_meV_per_atom": 84, "magnetic_order": "ferromagnetic", "kind_of_order_is_decided_in_this_method": false}, "notes_on_the_results": {"notes": ["The fit is too poor for any of the figures below to be given as a value. Such a misfit comes from couplings of more than two spins, from orbitals that are filled differently in different orders, or from longer couplings than could be fitted.", "They are fitted to E = −Σ J e·e over pairs of unit vectors, so a positive J favours parallel spins. There are 3 couplings, out to 8.2 Å, which take in those of longer bonds. Of the couplings, 2 are too small to tell from none, and taken as none. The fit misses the energies by 0.04 meV per spin, where those energies span 0.19 meV per spin. The spins are Pu 4.0 μB, by the orders' net moments. Spin–orbit coupling is left out, and the functional describes the f moments of Pu badly, so what follows may be far from the truth.", "The chief couplings in meV, each with the first atom's number of such neighbours: Pu–Pu +0.07 (2 at 6.59 Å).", "All of one atom's couplings add up to: Pu +0.13 meV.", "In the model this order is stable against every small turn, so no spiral, canting or other order lies lower.", "In a classical Monte Carlo (UppASD) it orders at 0.02 K, against 0.51 K in mean field. Its couplings of over a twentieth of the strongest join the spins only into chains. The Monte Carlo's figure then rests on what little holds the order together, and on the shape of the sample that was simulated, so it isn't given as a value. Whether and where the real crystal orders would also depend on quantum fluctuations and on the anisotropy, which is left out. The Curie–Weiss temperature is +0.51 K for these classical spins.", "Magnons, by UppASD's linear spin-wave theory without anisotropy: their band is 0.13 meV wide, and some spins twist almost freely, at least in one direction, so no stiffness is given for the long waves.", "The remaining notes are on the crystal's structure and ground state.", "The ground state's moments on plutonium are the spins alone, without the orbital moments that spin–orbit coupling brings. The real moments on plutonium, and their order, may be quite different, or they may vanish.", "The magnetic order is undecided, since the lowest states are too close to rank with confidence."]}, "run_times": {"this_property": ["r²SCAN+rVV10 single point, 10 runs (22 atoms, spin-polarised): from 41 s (24 k-points) to 96 s (18 k-points) on 16 vCPUs (Intel Xeon), summing to 11 min.", "UppASD, classical Heisenberg Monte Carlo temperature scan with the model's ground state and spin waves (1 spin and 1 coupling per cell, supercells of some thousands of spins): 27 s on 16 vCPUs (AMD EPYC).", "Together these used 3.1 vCPU-hours."]}}